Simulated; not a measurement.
{"material": "amorphous La₂O₃", "defect": "interstitial Au", "method": "These results are calculated by density functional theory, in the hybrid HSE06 unless a key names another functional. The film is modelled by 6 periodic cells, with no surface, which were chosen from 9 for a low energy and a wide gap. First the learned potential PET-MAD-S 1.6 quenched them from the melt at about 400 K/ps, with springs to keep hot anions from pairing. r²SCAN then aged each by keeping whichever of over 100 local disturbances lowered it, and r²SCAN+rVV10 relaxed it to zero stress. Plain r²SCAN then relaxed its atoms once more. Each site is a random hollow of a cell. The film only relaxes about the defect, and isn't melted or annealed with it, so an impurity that was there during growth may be bonded otherwise. The search can move the defect by a bond or more, and to another place at each charge. Our plane-wave PAW DFT code relaxed each charge at fixed volume and spin, first in r²SCAN (500 eV) from distorted starts and from the neighbouring charges' structures, and then in HSE06 (450 eV) from the best of those, at Γ. Spin–orbit coupling and zero-point motion are left out. Charged cells have Kumagai and Oba's correction, and vertical levels that of Gake et al., both in our own code, with the film's dielectric constants from perturbation theory in r²SCAN, at Γ in one to three of its cells.", "known_error": "In our tests, mostly on vacancies, H and main-group guests in oxides and nitrides, a site's thermodynamic level in HSE06 moved by 0.05 eV in VASP at the same structures (root mean square), by 0.2 in a cell four times as large, and by 0.2 with 60% more starts, which moved a mean of six sites by 0.1. Most hardly moved, and a few by 1 eV or more. Those starts moved HSE06's vertical levels by 0.4 eV, and formation energies in both HSE06 and r²SCAN by 0.2, apart from two sites in Si₃N₄. Where we compared them, HSE06's gaps of such cells lay from about 1.5 eV under measured ones (SiO₂ and AlN) to about 1 over (Nb₂O₅), so whether a level near an edge is in a real film's gap isn't settled.", "check_against_measurements": "In HSE06, eleven vertical levels in amorphous oxides were 0.9 eV from measured absorption, photoemission and detrapping energies (root mean square), which misses our bar of 0.6, though an absorption also has the attraction that these leave out. The error in a change was 1.2 eV, against 2.1 for predicting none. HSE06's thermodynamic levels in two silicate glasses failed against redox potentials in melts: under 80% of pairs were in order, and changes were worse than predicting none. A melt compensates each charge and these cells don't, and the errors follow the defect's charge, by about 1 eV for each unit.", "definitions": "A level is the Fermi level at which two relaxed charges are equal in energy, whatever barrier lies between them. A vertical level keeps the atoms of its first charge, and has no attraction between electron and hole. Each method's edges are its own highest filled and lowest empty levels of the same cell with nothing added. They can be tail states, and they and the film's own traps can lie on the miscoordinated atoms that a fast quench leaves. U is the level at which a charge gains an electron less that at which it loses one. It is given only at sites where every carrier is on or beside the defect, and the spin on the Au changes in both steps with no bond between anions made or broken, so its mean needn't be the difference of the mean levels. A carrier counts as spread if under about half of it lies in a sphere of 15 atoms' volume. So small a cell can't hold a shallow, hydrogen-like state. A state with no unpaired electron is spin-restricted. Each method has its own state of each charge, which is the lowest that it found, except that one with a spread carrier has to be 0.7 eV lower to count, and one with a carrier trapped elsewhere 0.5 eV. Charges that weren't tried can be lower, as the film itself can trap further carriers. A bond is any contact within 0.45 Å of the covalent radii's sum that no third atom bridges at over 80°. Formation energies have the Fermi level at the method's own valence edge, and exchange atoms with fcc Au. They leave out what the glass itself gained, where undoing the defect shows a gain. If the Au held all the change, its formal valence would be the charge. An atom's spin or share is that in its Voronoi cell.", "charges_tried": ["+3", "+2", "+1", "0", "−1"], "site": "1 of 6", "caution": "Some of these results are doubtful; see the notes after them.", "place_angstrom": [8.4, 7.65, 3.67], "the_host_cells_atoms_by_number_of_bonds_in_r2scan": {"La": {"5": 2, "6": 22, "7": 17, "8": 1}, "O": {"3": 2, "4": 44, "5": 15, "6": 2}}, "structure_before_relaxing_made_from_the_r2scan_host": {"lattice_angstrom": [[12.027, 0.23, 0.23], [0.225, 12.414, -0.317], [0.245, -0.328, 12.133]], "positions_angstrom": {"La1": [8.21, 11.82, 6.51], "La2": [6.06, 0.1, 10.28], "La3": [2.31, 11.12, 9.7], "La4": [4.23, 10.18, 3.52], "La5": [5.82, 3.58, 11.82], "La6": [10.24, 11.91, 10.28], "La7": [8.06, 4.83, 2.61], "La8": [2.68, 5.59, 10.48], "La9": [1.64, 2.22, 10.28], "La10": [10.46, 7.85, 5.32], "La11": [8.44, 8.94, 8.68], "La12": [3.69, 0.41, 1.14], "La13": [8.68, 6.9, 11.78], "La14": [6.08, 7.59, 5.55], "La15": [1.89, 1.33, 4.78], "La16": [4.69, 2.47, 7.89], "La17": [1.86, 6.72, 3.96], "La18": [10.92, 2.04, 8.06], "La19": [7.89, 3.05, 5.91], "La20": [10.48, 9.98, 0.78], "La21": [12.02, 8.44, 9.94], "La22": [5.65, 0.74, 4.33], "La23": [10.21, 0.74, 4.25], "La24": [6.44, 10.21, 0.36], "La25": [6.69, 5.4, 8.74], "La26": [4.8, 11.11, 6.89], "La27": [12.77, 10.44, 3.64], "La28": [10.15, 3.08, 11.61], "La29": [5.02, 7.0, 1.94], "La30": [11.16, 4.2, 4.68], "La31": [8.05, 9.98, 3.64], "La32": [2.45, 8.18, 7.1], "La33": [12.13, 0.87, 1.32], "La34": [2.09, 3.74, 1.67], "La35": [11.43, 6.48, 1.63], "La36": [10.75, 5.68, 8.29], "La37": [7.64, 1.15, 1.41], "La38": [1.79, 4.49, 6.97], "La39": [4.96, 8.41, 9.93], "La40": [-0.36, 10.62, 6.63], "La41": [4.68, 4.27, 4.52], "La42": [2.13, 8.89, 0.52], "O43": [6.67, 15.31, 3.55], "O44": [10.18, 0.83, 12.66], "O45": [6.18, 3.08, 9.66], "O46": [8.02, 11.68, 11.45], "O47": [12.71, 5.19, 3.24], "O48": [3.74, 9.72, 8.36], "O49": [10.08, 10.51, 5.04], "O50": [8.19, 8.41, 5.53], "O51": [3.61, -0.27, 5.23], "O52": [4.93, 5.98, 10.16], "O53": [11.24, 11.61, 2.31], "O54": [4.13, 9.05, 5.65], "O55": [0.99, 9.72, 8.24], "O56": [7.79, 3.27, 0.75], "O57": [0.81, 8.76, 5.38], "O58": [8.37, 9.17, 1.33], "O59": [9.26, 3.05, 3.93], "O60": [9.66, 4.15, 6.99], "O61": [2.84, 3.67, 8.86], "O62": [6.36, 1.2, 6.61], "O63": [0.34, 0.31, 9.21], "O64": [3.15, 6.08, 5.79], "O65": [12.26, -0.14, 5.5], "O66": [0.18, 1.83, 3.12], "O67": [6.65, 5.93, 0.74], "O68": [6.82, 10.91, 8.23], "O69": [5.76, 1.3, 12.34], "O70": [12.46, 2.97, 6.36], "O71": [11.65, 3.73, 9.54], "O72": [9.92, 6.11, 3.69], "O73": [10.47, 8.05, 7.76], "O74": [12.19, 3.25, 0.33], "O75": [6.25, 5.93, 3.83], "O76": [5.4, -0.7, 2.39], "O77": [9.75, 11.13, 8.1], "O78": [3.37, 2.08, 2.91], "O79": [2.57, 8.07, 10.4], "O80": [2.37, 11.26, 1.96], "O81": [3.37, 2.91, 5.96], "O82": [1.17, 6.3, 8.57], "O83": [11.95, 6.03, 6.03], "O84": [6.0, 8.74, 3.21], "O85": [3.52, 5.35, 2.78], "O86": [7.18, 8.46, 10.69], "O87": [1.92, 6.2, 12.65], "O88": [3.96, 0.41, 8.9], "O89": [8.23, 12.45, 3.33], "O90": [9.57, 5.42, 0.74], "O91": [2.79, 8.46, 2.81], "O92": [9.47, 1.61, 9.86], "O93": [2.41, 12.83, 11.41], "O94": [6.44, 10.93, 5.06], "O95": [6.06, 4.38, 6.74], "O96": [6.32, 7.57, 7.95], "O97": [8.83, 6.16, 9.56], "O98": [11.71, 8.67, 2.54], "O99": [3.4, 3.55, 11.76], "O100": [4.47, 8.76, 0.38], "O101": [9.95, 9.49, 10.46], "O102": [0.57, 10.22, 11.31], "O103": [11.13, 7.52, 11.95], "O104": [4.73, -1.43, 11.38], "O105": [9.4, 1.2, 6.42], "Au106": [8.4, 7.65, 3.67]}}, "gap_in_hse06_ev": 4.92, "gap_in_r2scan_ev": 3.86, "levels": [{"charges": "+3/+2", "above_valence_edge_in_hse06_ev": 0.99, "below_conduction_edge_in_hse06_ev": 3.93, "above_valence_edge_in_r2scan_ev": 0.39, "notes_on_hse06": ["Here a carrier lies mainly on the film's atoms beyond the defect's first neighbours at charge +2, in a trap that the film has anyway or that the defect made."]}, {"charges": "+2/+1", "above_valence_edge_in_hse06_ev": 0.82, "below_conduction_edge_in_hse06_ev": 4.1, "above_valence_edge_in_r2scan_ev": 0.16, "notes_on_hse06": ["Here a carrier lies mainly on the film's atoms beyond the defect's first neighbours at charge +2, in a trap that the film has anyway or that the defect made."]}, {"charges": "+1/0", "above_valence_edge_in_hse06_ev": 3.51, "below_conduction_edge_in_hse06_ev": 1.41, "above_valence_edge_in_r2scan_ev": 2.64}, {"charges": "0/−1", "above_valence_edge_in_hse06_ev": 1.96, "below_conduction_edge_in_hse06_ev": 2.96, "above_valence_edge_in_r2scan_ev": 1.12}, {"charges": "+3/+1", "above_valence_edge_in_hse06_ev": 0.9, "below_conduction_edge_in_hse06_ev": 4.02, "above_valence_edge_in_r2scan_ev": 0.27}, {"charges": "+1/−1", "above_valence_edge_in_hse06_ev": 2.74, "below_conduction_edge_in_hse06_ev": 2.19, "above_valence_edge_in_r2scan_ev": 1.88}], "vertical_levels": [{"from_charge": "+3", "to_charge": "+2", "above_valence_edge_in_hse06_ev": 3.43, "below_conduction_edge_in_hse06_ev": 1.49}, {"from_charge": "+1", "to_charge": "0", "above_valence_edge_in_hse06_ev": 4.8, "below_conduction_edge_in_hse06_ev": 0.12}, {"from_charge": "0", "to_charge": "+1", "above_valence_edge_in_hse06_ev": 1.47, "below_conduction_edge_in_hse06_ev": 3.46}, {"from_charge": "0", "to_charge": "−1", "above_valence_edge_in_hse06_ev": 3.74, "below_conduction_edge_in_hse06_ev": 1.19}, {"from_charge": "−1", "to_charge": "0", "above_valence_edge_in_hse06_ev": 0.57, "below_conduction_edge_in_hse06_ev": 4.35}], "u_by_charge_in_hse06_ev": {"0": -1.55}, "gained_by_the_glass_itself_in_hse06_ev": 0.16, "gained_by_the_glass_itself_in_r2scan_ev": 0.01, "states_in_hse06": [{"charge": "+3", "unpaired_electrons": 0, "carriers": "on or beside the defect", "lowest_of_the_charges_tried_at_fermi_levels": "below 0.90 eV", "correction_included_in_hse06_ev": 1.26, "bonds_of_the_added_Au": "O at 2.00, O at 2.01, O at 2.02, O at 2.02 Å", "other_minima": [{"uncorrected_energy_over_this_in_hse06_ev": 0.75, "unpaired_electrons": 2, "carriers": "some trapped elsewhere in the film"}], "unpaired_electrons_tried_in_either_method": [0, 2], "starts": {"HSE06": 2, "r²SCAN": 22}, "largest_force_ev_per_angstrom": 0.027, "relaxed_positions_of_atoms_that_moved_over_0.15_angstrom": {"La5": [5.77, 3.44, 11.84], "La6": [10.37, 11.97, 10.19], "La7": [8.0, 4.52, 2.55], "La10": [10.47, 8.03, 5.67], "La11": [8.46, 9.1, 8.82], "La13": [8.61, 6.62, 11.82], "La14": [6.24, 8.04, 5.84], "La23": [10.29, 0.88, 4.28], "La24": [6.41, 10.08, 0.45], "La29": [4.77, 6.92, 1.77], "La31": [8.29, 10.4, 3.75], "La36": [10.69, 5.56, 8.44], "La37": [7.67, 0.99, 1.29], "La40": [-0.22, 10.87, 6.69], "La41": [4.77, 4.58, 4.81], "O43": [6.6, 15.52, 3.66], "O46": [8.01, 11.5, 11.47], "O47": [12.56, 5.35, 3.24], "O49": [10.26, 10.64, 4.96], "O50": [8.29, 8.91, 5.93], "O53": [11.08, 11.68, 2.27], "O58": [8.6, 8.9, 1.77], "O63": [0.25, 0.1, 9.0], "O65": [12.32, -0.01, 5.46], "O67": [6.54, 5.74, 0.88], "O72": [9.48, 6.62, 3.55], "O73": [10.32, 7.87, 8.0], "O75": [6.63, 6.27, 4.07], "O78": [3.18, 1.99, 2.72], "O81": [3.44, 3.03, 5.89], "O84": [6.13, 8.68, 2.81], "O85": [3.49, 5.35, 2.95], "O86": [7.28, 8.35, 10.81], "O89": [8.21, 12.66, 3.38], "O90": [9.58, 5.28, 0.88], "O91": [2.93, 8.37, 2.81], "O97": [8.82, 5.48, 9.88], "O98": [11.96, 8.83, 2.14], "O101": [10.07, 9.63, 10.46], "O103": [10.93, 7.41, 11.81], "O104": [4.78, -1.58, 11.44], "Au106": [7.77, 7.55, 3.04]}}, {"charge": "+2", "unpaired_electrons": 1, "carriers": "some trapped elsewhere in the film", "correction_included_in_hse06_ev": 0.65, "bonds_of_the_added_Au": "O at 1.99, O at 2.01, La at 3.46 Å", "atoms_with_most_spin": [{"atom": "O102", "spin": 0.66, "from_the_added_atom_angstrom": 8.5, "bonds": "La at 2.61, La at 2.62, La at 2.64, La at 2.74, La at 2.88, La at 2.95 Å"}, {"atom": "O98", "spin": 0.29, "from_the_added_atom_angstrom": 7.3, "bonds": "La at 2.42, La at 2.42, La at 2.47, La at 2.51 Å"}], "other_minima": [{"uncorrected_energy_over_this_in_hse06_ev": 0.71, "unpaired_electrons": 1, "carriers": "on or beside the defect"}], "unpaired_electrons_tried_in_either_method": [1], "starts": {"HSE06": 3, "r²SCAN": 18}, "largest_force_ev_per_angstrom": 0.048, "relaxed_positions_of_atoms_that_moved_over_0.15_angstrom": {"La1": [8.4, 11.82, 6.56], "La3": [2.77, 11.15, 9.66], "La5": [5.73, 3.57, 11.69], "La6": [10.9, 12.31, 10.17], "La7": [7.76, 4.64, 2.63], "La10": [10.75, 8.13, 5.8], "La11": [8.73, 9.49, 9.2], "La12": [3.67, 0.62, 1.18], "La13": [8.46, 6.71, 11.97], "La14": [5.66, 7.15, 5.73], "La16": [4.59, 2.36, 7.75], "La17": [1.69, 6.74, 3.99], "La18": [10.82, 2.36, 7.98], "La19": [7.73, 2.98, 5.85], "La20": [10.07, 10.62, 0.78], "La21": [12.28, 8.59, 10.29], "La22": [5.89, 0.48, 4.29], "La24": [6.35, 10.12, 0.53], "La25": [6.78, 5.06, 8.75], "La26": [5.03, 10.97, 6.84], "La27": [12.65, 10.31, 3.6], "La28": [10.04, 3.43, 11.68], "La29": [4.85, 6.94, 1.99], "La31": [8.07, 9.5, 3.76], "La34": [1.8, 3.98, 1.47], "La35": [11.43, 7.01, 1.41], "La36": [10.64, 5.89, 8.99], "La37": [7.65, 1.06, 1.27], "La39": [5.14, 8.15, 9.91], "La40": [-0.05, 10.98, 6.78], "La41": [4.41, 4.02, 4.31], "La42": [2.43, 9.45, 0.45], "O43": [6.58, 15.16, 3.47], "O44": [10.2, 0.43, 12.78], "O45": [6.07, 2.79, 9.57], "O46": [7.89, 11.45, 11.48], "O47": [12.36, 5.44, 3.02], "O48": [4.0, 9.6, 8.37], "O49": [9.97, 10.4, 5.38], "O50": [8.26, 7.65, 5.19], "O51": [3.77, -0.28, 5.24], "O52": [5.11, 5.73, 10.31], "O55": [1.15, 9.87, 8.4], "O57": [0.89, 9.03, 5.62], "O59": [9.21, 3.2, 4.0], "O60": [9.23, 4.37, 7.27], "O63": [0.37, 0.5, 8.81], "O66": [0.07, 1.98, 3.13], "O67": [6.46, 5.75, 0.9], "O68": [7.01, 10.94, 8.28], "O70": [12.31, 3.07, 6.21], "O71": [11.93, 3.95, 9.26], "O72": [11.53, 8.25, 3.51], "O73": [10.35, 8.1, 8.19], "O74": [12.02, 3.1, 0.16], "O75": [5.96, 5.77, 3.83], "O76": [5.22, -0.7, 2.36], "O77": [9.97, 11.45, 8.24], "O78": [3.15, 2.28, 2.86], "O79": [2.71, 8.14, 10.47], "O80": [2.37, 11.43, 2.01], "O81": [3.16, 2.9, 5.93], "O82": [1.24, 6.48, 8.59], "O83": [12.07, 6.11, 5.86], "O84": [5.94, 8.8, 2.98], "O85": [3.24, 5.37, 2.78], "O86": [7.34, 8.44, 10.75], "O87": [1.6, 5.72, 12.37], "O88": [4.06, 0.22, 8.84], "O89": [8.34, 12.31, 3.05], "O90": [9.48, 5.65, 1.36], "O91": [2.61, 8.55, 2.7], "O92": [9.76, 1.92, 10.02], "O94": [6.7, 10.79, 5.1], "O95": [5.91, 4.2, 6.71], "O96": [6.14, 7.17, 7.95], "O97": [8.7, 5.15, 10.24], "O98": [12.08, 9.27, 0.64], "O100": [4.62, 8.59, 0.31], "O101": [10.4, 10.0, 10.65], "O102": [0.9, 10.65, 11.41], "O103": [10.77, 6.88, 11.13], "O104": [4.52, -1.46, 11.48], "Au106": [8.7, 5.97, 6.17]}}, {"charge": "+1", "unpaired_electrons": 0, "carriers": "on or beside the defect", "lowest_of_the_charges_tried_at_fermi_levels": "above 0.90 eV and below 2.74 eV", "correction_included_in_hse06_ev": 0.29, "bonds_of_the_added_Au": "O at 2.00, O at 2.01, La at 3.36, La at 3.48, La at 3.86 Å", "unpaired_electrons_tried_in_either_method": [0, 2], "starts": {"HSE06": 1, "r²SCAN": 25}, "largest_force_ev_per_angstrom": 0.031, "relaxed_positions_of_atoms_that_moved_over_0.15_angstrom": {"La1": [8.39, 11.82, 6.54], "La3": [2.61, 11.17, 9.73], "La6": [10.77, 12.24, 10.16], "La7": [7.75, 4.65, 2.65], "La10": [10.78, 8.11, 5.78], "La11": [8.65, 9.36, 9.06], "La13": [8.52, 6.68, 11.95], "La14": [5.79, 7.37, 5.61], "La16": [4.61, 2.38, 7.79], "La18": [10.88, 2.32, 7.96], "La20": [10.12, 10.58, 0.69], "La21": [12.2, 8.59, 10.24], "La22": [5.86, 0.52, 4.31], "La24": [6.38, 10.13, 0.47], "La25": [6.7, 5.2, 8.72], "La26": [4.97, 11.04, 6.87], "La27": [12.62, 10.3, 3.57], "La28": [10.08, 3.27, 11.81], "La29": [4.85, 6.92, 2.0], "La30": [11.23, 4.21, 4.52], "La31": [8.1, 9.6, 3.74], "La34": [1.92, 3.87, 1.54], "La35": [11.48, 6.95, 1.4], "La36": [10.62, 5.8, 8.99], "La38": [1.67, 4.56, 7.04], "La39": [5.1, 8.29, 9.89], "La40": [-0.05, 10.98, 6.76], "La41": [4.47, 4.09, 4.45], "La42": [2.28, 9.12, 0.5], "O43": [6.59, 15.19, 3.52], "O45": [6.07, 2.87, 9.6], "O46": [7.94, 11.52, 11.5], "O47": [12.44, 5.36, 2.97], "O48": [3.93, 9.68, 8.37], "O49": [9.96, 10.39, 5.3], "O50": [8.3, 7.7, 5.19], "O52": [5.04, 5.88, 10.22], "O55": [1.09, 9.83, 8.36], "O57": [0.88, 9.03, 5.6], "O59": [9.22, 3.2, 3.99], "O60": [9.28, 4.37, 7.2], "O63": [0.33, 0.44, 8.78], "O65": [12.26, -0.16, 5.3], "O66": [0.11, 1.97, 3.1], "O67": [6.47, 5.78, 0.88], "O68": [6.97, 10.95, 8.27], "O70": [12.34, 3.05, 6.17], "O71": [12.05, 3.94, 9.15], "O72": [11.56, 8.18, 3.51], "O73": [10.36, 8.0, 8.19], "O74": [12.13, 3.22, 0.16], "O75": [6.0, 5.79, 3.86], "O77": [9.95, 11.33, 8.18], "O78": [3.17, 2.21, 2.86], "O79": [2.68, 8.26, 10.42], "O81": [3.17, 2.89, 5.97], "O82": [1.27, 6.5, 8.58], "O83": [12.08, 6.09, 5.84], "O85": [3.3, 5.31, 2.82], "O86": [7.33, 8.43, 10.74], "O89": [8.33, 12.34, 3.12], "O90": [9.48, 5.6, 1.37], "O91": [2.64, 8.5, 2.81], "O92": [9.81, 1.97, 10.0], "O93": [2.57, 13.01, 11.38], "O94": [6.68, 10.79, 5.12], "O95": [5.93, 4.18, 6.72], "O96": [6.22, 7.36, 7.91], "O97": [8.61, 5.25, 10.15], "O98": [11.91, 9.15, 0.69], "O100": [4.6, 8.62, 0.37], "O101": [10.24, 9.83, 10.58], "O102": [0.58, 11.01, 11.14], "O103": [10.86, 6.71, 11.13], "Au106": [8.72, 5.98, 6.14]}}, {"charge": "0", "unpaired_electrons": 1, "carriers": "on or beside the defect", "bonds_of_the_added_Au": "O at 2.31, O at 2.42, La at 2.99, La at 3.05, La at 3.27, La at 3.49 Å", "atoms_with_most_spin": [{"atom": "Au106", "spin": 0.42}, {"atom": "O60", "spin": 0.22, "from_the_added_atom_angstrom": 2.3, "bonds": "Au at 2.31, La at 2.44, La at 2.52, La at 2.62, La at 2.85 Å"}, {"atom": "O50", "spin": 0.17, "from_the_added_atom_angstrom": 2.4, "bonds": "La at 2.33, La at 2.34, La at 2.41, Au at 2.42 Å"}], "other_minima": [{"uncorrected_energy_over_this_in_hse06_ev": 0.37, "unpaired_electrons": 1}], "unpaired_electrons_tried_in_either_method": [1], "starts": {"HSE06": 2, "r²SCAN": 24}, "largest_force_ev_per_angstrom": 0.011, "relaxed_positions_of_atoms_that_moved_over_0.15_angstrom": {"La1": [8.35, 11.77, 6.53], "La3": [2.55, 11.12, 9.72], "La6": [10.72, 12.18, 10.14], "La7": [7.71, 4.63, 2.73], "La10": [10.71, 8.07, 5.76], "La11": [8.58, 9.24, 9.01], "La13": [8.49, 6.65, 12.02], "La16": [4.57, 2.38, 7.84], "La17": [1.65, 6.69, 3.99], "La18": [10.82, 2.29, 7.99], "La19": [7.77, 2.94, 5.94], "La20": [10.16, 10.53, 0.61], "La21": [12.17, 8.5, 10.18], "La22": [5.78, 0.6, 4.33], "La24": [6.36, 10.07, 0.52], "La25": [6.76, 5.2, 8.68], "La27": [12.61, 10.29, 3.57], "La28": [10.04, 3.23, 11.86], "La29": [4.83, 6.95, 2.06], "La30": [11.17, 4.18, 4.46], "La31": [8.18, 9.83, 3.64], "La34": [1.98, 3.89, 1.54], "La35": [11.47, 6.9, 1.38], "La36": [10.5, 5.71, 9.01], "La38": [1.56, 4.53, 7.06], "La39": [5.1, 8.29, 9.9], "La40": [-0.07, 10.95, 6.73], "La41": [4.48, 4.3, 4.68], "La42": [2.26, 9.07, 0.5], "O43": [6.51, 15.3, 3.63], "O45": [6.07, 2.85, 9.59], "O46": [7.94, 11.49, 11.52], "O47": [12.43, 5.33, 2.96], "O48": [3.92, 9.66, 8.35], "O49": [10.1, 10.56, 5.2], "O50": [8.35, 8.16, 5.26], "O57": [0.87, 8.98, 5.58], "O60": [9.15, 4.24, 7.47], "O63": [0.3, 0.4, 8.8], "O64": [3.01, 6.08, 5.87], "O65": [12.34, -0.18, 5.3], "O66": [0.04, 1.92, 3.11], "O67": [6.44, 5.75, 0.95], "O70": [12.25, 3.03, 6.16], "O71": [11.99, 3.91, 9.17], "O72": [11.56, 8.16, 3.48], "O73": [10.32, 7.9, 8.17], "O74": [12.12, 3.21, 0.18], "O75": [6.01, 5.98, 3.95], "O77": [9.92, 11.25, 8.14], "O78": [3.07, 2.11, 2.76], "O79": [2.66, 8.25, 10.4], "O81": [3.14, 2.9, 5.98], "O82": [1.26, 6.47, 8.58], "O83": [11.99, 6.05, 5.8], "O84": [5.98, 8.83, 3.01], "O85": [3.31, 5.32, 2.89], "O86": [7.33, 8.4, 10.78], "O88": [3.96, 0.26, 8.89], "O89": [8.27, 12.35, 3.19], "O90": [9.46, 5.55, 1.43], "O92": [9.77, 1.92, 10.03], "O93": [2.53, 12.96, 11.34], "O94": [6.61, 10.77, 5.11], "O95": [5.88, 4.15, 6.77], "O96": [6.44, 7.44, 7.94], "O97": [8.53, 5.17, 10.28], "O98": [11.91, 9.08, 0.61], "O100": [4.58, 8.56, 0.32], "O101": [10.22, 9.75, 10.51], "O102": [0.52, 11.0, 11.14], "O103": [10.8, 6.64, 11.15], "Au106": [8.72, 5.83, 5.85]}}, {"charge": "−1", "unpaired_electrons": 0, "carriers": "on or beside the defect", "lowest_of_the_charges_tried_at_fermi_levels": "above 2.74 eV", "correction_included_in_hse06_ev": -0.17, "bonds_of_the_added_Au": "La at 2.98, La at 3.11, La at 3.13, La at 3.15, La at 3.17, La at 3.84 Å", "unpaired_electrons_tried_in_either_method": [0], "starts": {"HSE06": 1, "r²SCAN": 22}, "largest_force_ev_per_angstrom": 0.017, "relaxed_positions_of_atoms_that_moved_over_0.15_angstrom": {"La1": [8.33, 11.65, 6.46], "La6": [10.64, 12.11, 10.14], "La7": [7.68, 4.62, 2.75], "La10": [10.63, 8.09, 5.8], "La11": [8.52, 9.15, 8.91], "La13": [8.48, 6.65, 12.02], "La14": [6.21, 7.85, 5.67], "La16": [4.57, 2.39, 7.85], "La17": [1.61, 6.7, 4.02], "La18": [10.83, 2.22, 8.0], "La19": [7.84, 2.95, 6.04], "La20": [10.16, 10.51, 0.58], "La21": [12.1, 8.41, 10.16], "La24": [6.35, 10.06, 0.53], "La25": [6.69, 5.25, 8.7], "La27": [12.54, 10.28, 3.61], "La28": [10.05, 3.18, 11.88], "La29": [4.82, 6.98, 2.11], "La30": [11.14, 4.18, 4.51], "La34": [1.98, 3.91, 1.56], "La35": [11.43, 6.86, 1.41], "La36": [10.43, 5.59, 8.97], "La37": [7.6, 1.02, 1.33], "La38": [1.54, 4.53, 7.08], "La40": [-0.06, 10.96, 6.71], "La41": [4.52, 4.43, 4.78], "La42": [2.22, 9.05, 0.53], "O43": [6.48, 15.38, 3.66], "O45": [6.04, 2.89, 9.6], "O46": [7.97, 11.51, 11.51], "O47": [12.41, 5.33, 2.99], "O49": [10.28, 10.69, 5.04], "O50": [8.3, 8.86, 5.75], "O57": [0.84, 8.95, 5.59], "O60": [9.26, 3.98, 7.6], "O63": [0.35, 0.28, 8.85], "O64": [2.96, 6.09, 5.9], "O65": [12.43, -0.18, 5.32], "O66": [0.02, 1.92, 3.12], "O67": [6.41, 5.76, 0.98], "O70": [12.25, 3.02, 6.17], "O71": [12.0, 3.86, 9.19], "O72": [11.5, 8.15, 3.5], "O73": [10.3, 7.8, 8.18], "O75": [5.99, 6.11, 4.01], "O77": [9.9, 11.16, 8.08], "O78": [3.03, 2.07, 2.69], "O79": [2.63, 8.25, 10.43], "O81": [3.17, 2.94, 5.98], "O82": [1.29, 6.45, 8.59], "O83": [11.97, 6.05, 5.84], "O84": [6.01, 8.89, 2.99], "O85": [3.31, 5.33, 2.94], "O86": [7.3, 8.39, 10.78], "O89": [8.27, 12.33, 3.2], "O90": [9.43, 5.52, 1.43], "O92": [9.79, 1.86, 10.07], "O93": [2.49, 12.92, 11.32], "O95": [5.9, 4.16, 6.82], "O97": [8.44, 5.19, 10.27], "O98": [11.87, 9.02, 0.59], "O100": [4.55, 8.59, 0.35], "O101": [10.15, 9.66, 10.49], "O102": [0.43, 10.99, 11.14], "O103": [10.78, 6.54, 11.15], "Au106": [8.65, 5.89, 5.46]}}], "notes_on_the_results": {"caution": ["This cell began to crystallise in the search, at one charge or more, by the strength of its Bragg reflections. So its levels and bonds needn't be an amorphous film's, and its searched states are given no formation energy."]}}